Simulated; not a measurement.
{"formula": "MnTi2NbO8", "space_group": "Cmmm", "property": "altermagnetism and spin splitting", "method": {"name": "r²SCAN+U (U = 1.7 eV on Mn and 1.4 eV on Ti)", "program": "dft", "known_error": "Its classing of a given order agreed with a second analysis for all 137 antiferromagnets in our tests, so it is as sure as the calculated order and structure."}, "notes": ["In the calculated order, spins are opposed in half of the Mn–Mn pairs at 4.68 Å and in all at 5.94 Å. The real crystal's pattern can be another.", "The remaining notes are on the crystal's structure and ground state.", "In our tests on oxides, the gap in r²SCAN with a U missed measured ones by 0.5 eV on average, and was about as often too wide as too narrow.", "r²SCAN+U can choose the wrong magnetic order, or give one to a crystal that really has none."], "structure": {"cell": {"a": 6.571, "b": 6.671, "c": 5.94}, "sites": [["Mn", "2a", 0, 0, 0], ["Ti", "4l", 0, 0.5, 0.2397], ["Nb", "2d", 0, 0, 0.5], ["O", "4i", 0, 0.3151, 0], ["O", "4j", 0, 0.3041, 0.5], ["O", "8o", 0.1953, 0, 0.2485]], "relaxed_in": "r²SCAN+U (U = 1.7 eV on Mn and 1.4 eV on Ti)", "starting_structure": "a calculated one from the Alexandria database"}, "values": {"is_altermagnet": false, "largest_spin_moment_within_a_sphere_μB": 3.35}, "ground_state": {"method": "r²SCAN+U", "program": "dft", "energy_above_hull_meV_per_atom": 21, "magnetic_order": "antiferromagnetic"}, "notes_on_the_results": {"notes": ["It isn't an altermagnet, since a translation takes one spin's atoms to the other's, which makes the two spins' bands the same at every k-point. None of the orders that were searched is one."]}}